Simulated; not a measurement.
{"series": "added O (1 for each (1×1) cell), on bare close-packed faces of the class: metal", "what_changes": "the material, and with it the slab's cell and thickness", "about": "These values are gathered from the members' own records, and the series may have further members that aren't given here. A pair of members is compared in the methods that have both. The methods disagree on it if two put it in opposite orders, each by more than any stated margin, and it's otherwise too close to tell if one is within that margin. Signs are counted likewise. A percentage is null where the mean size is within the margin. Agreement between methods doesn't show that they're right.", "quantities": [{"quantity": "the mean energy of 1/2 O₂(g) → O(surface), in eV", "methods_and_checks": [{"for": ["bare Ag(111), at 13.9 per nm²", "bare Al(111), at 14.5 per nm²", "bare Au(111), at 13.7 per nm²", "bare Cu(111), at 18.2 per nm²", "bare Ir(111), at 15.7 per nm²", "bare Pd(111), at 15.3 per nm²", "bare Pt(111), at 15.0 per nm²", "bare Rh(111), at 16.1 per nm²", "bare Ru(0001), at 15.9 per nm²"], "about": "r²SCAN+rVV10, on the lowest structures that a search on learned potentials and DFT's relaxations found. A mean or a change counts from the starting surface. RPBE and rev-vdW-DF2 are single points on the r²SCAN+rVV10 structures and lattice, and of those only rev-vdW-DF2 has dispersion. The cell keeps the untreated lattice, so a modified layer can be strained. Energies have no zero-point, thermal or spin–orbit terms, and none is a barrier. Against measurements, r²SCAN+rVV10 overbound atoms on metals by a mean 12% of their bonds (28% for halogens), where RPBE erred by 5%, and its shifts of levels were off by 38%. Both missed our marks."}, {"for": ["bare Co(0001), at 19.0 per nm²", "bare Ni(111), at 19.2 per nm²"], "about": "r²SCAN+rVV10, on the lowest structures that a search on learned potentials and DFT's relaxations found. A mean or a change counts from the starting surface. The cell keeps the untreated lattice, so a modified layer can be strained. Energies have no zero-point, thermal or spin–orbit terms, and none is a barrier. Against measurements, r²SCAN+rVV10 overbound atoms on metals by a mean 12% of their bonds (28% for halogens), where RPBE erred by 5%, and its shifts of levels were off by 38%. Both missed our marks."}], "members": [{"member": "bare Ag(111), at 13.9 per nm²", "note": "Back bonds broken in the cell: 44. Added atoms that lie beneath a neighbour: 6. Atoms other than H, N, O, S and halogens that lie over 1.2 Å from the starting places that they best match: 16 Ag (up to 2.3 Å; 7 lifted by over 1.5 Å, and at most 2.2). With so many moved, another matching of the atoms could give far fewer broken and new bonds. New bonds among the surface's own atoms: 18 Ag–Ag.", "r²SCAN+rVV10": -0.55, "RPBE": 0.0, "rev-vdW-DF2": -0.41}, {"member": "bare Al(111), at 14.5 per nm²", "note": "The added atoms lie on the surface, and break none of its back bonds.", "r²SCAN+rVV10": -5.1, "RPBE": -4.26, "rev-vdW-DF2": -4.85}, {"member": "bare Au(111), at 13.7 per nm²", "note": "Back bonds broken in the cell: 25. Added atoms that lie beneath a neighbour: 2. Atoms other than H, N, O, S and halogens that lie over 1.2 Å from the starting places that they best match: 7 Au (up to 2.3 Å; 4 lifted by over 1.5 Å, and at most 2.1). New bonds among the surface's own atoms: 4 Au–Au.", "r²SCAN+rVV10": -0.14, "RPBE": 0.28, "rev-vdW-DF2": -0.12}, {"member": "bare Co(0001), at 19.0 per nm²", "note": "Back bonds broken in the cell: 38. Added atoms that lie beneath a neighbour: 6. Atoms other than H, N, O, S and halogens that lie over 1.2 Å from the starting places that they best match: 9 Co (up to 3.0 Å; 4 lifted by over 1.5 Å, and at most 2.4). With so many moved, another matching of the atoms could give far fewer broken and new bonds. New bonds among the surface's own atoms: 6 Co–Co. Its own record lists a doubt.", "r²SCAN+rVV10": -2.41, "RPBE": -1.43, "rev-vdW-DF2": -1.81}, {"member": "bare Cu(111), at 18.2 per nm²", "note": "Back bonds broken in the cell: 45. Added atoms that lie beneath a neighbour: 11. Atoms other than H, N, O, S and halogens that lie over 1.2 Å from the starting places that they best match: 8 Cu (up to 3.4 Å; 4 lifted by over 1.5 Å, and at most 2.9). With so many moved, another matching of the atoms could give far fewer broken and new bonds. New bonds among the surface's own atoms: 5 Cu–Cu. Its own record lists a doubt.", "r²SCAN+rVV10": -1.54, "RPBE": -0.89, "rev-vdW-DF2": -1.38}, {"member": "bare Ir(111), at 15.7 per nm²", "note": "Back bonds broken in the cell: 13. Added atoms that lie beneath a neighbour: 3. Atoms other than H, N, O, S and halogens that lie over 1.2 Å from the starting places that they best match: 2 Ir (up to 2.5 Å; 2 lifted by over 1.5 Å, and at most 2.5).", "r²SCAN+rVV10": -1.28, "RPBE": -0.77, "rev-vdW-DF2": -1.22}, {"member": "bare Ni(111), at 19.2 per nm²", "note": "Back bonds broken in the cell: 37. Added atoms that lie beneath a neighbour: 6. Atoms other than H, N, O, S and halogens that lie over 1.2 Å from the starting places that they best match: 7 Ni (up to 3.0 Å; 6 lifted by over 1.5 Å, and at most 2.4). Its own record lists a doubt.", "r²SCAN+rVV10": -2.04, "RPBE": -1.28, "rev-vdW-DF2": -1.75}, {"member": "bare Pd(111), at 15.3 per nm²", "note": "Back bonds broken in the cell: 24. Added atoms that lie beneath a neighbour: 6. Its own record lists a doubt.", "r²SCAN+rVV10": -0.93, "RPBE": -0.31, "rev-vdW-DF2": -0.83}, {"member": "bare Pt(111), at 15.0 per nm²", "note": "Back bonds broken in the cell: 22. Added atoms that lie beneath a neighbour: 4. Atoms other than H, N, O, S and halogens that lie over 1.2 Å from the starting places that they best match: 4 Pt (up to 2.1 Å; 4 lifted by over 1.5 Å, and at most 2.1). Its own record lists a doubt.", "r²SCAN+rVV10": -0.91, "RPBE": -0.4, "rev-vdW-DF2": -0.85}, {"member": "bare Rh(111), at 16.1 per nm²", "note": "The added atoms lie on the surface, and break none of its back bonds. Its own record lists a doubt.", "r²SCAN+rVV10": -1.51, "RPBE": -0.78, "rev-vdW-DF2": -1.35}, {"member": "bare Ru(0001), at 15.9 per nm²", "note": "The added atoms lie on the surface, and break none of its back bonds.", "r²SCAN+rVV10": -2.45, "RPBE": -1.77, "rev-vdW-DF2": -2.32}], "agreement": {"margin": 0.03, "all methods": {"on_each_member's_sign": {"agree": 9, "disagree": 1, "too_close_to_tell": 1}, "on_each_pair's_order": {"agree": 52, "disagree": 0, "too_close_to_tell": 3}}, "RPBE against r²SCAN+rVV10": {"on_each_member's_sign": {"agree": 9, "disagree": 1, "too_close_to_tell": 1}, "on_each_pair's_order": {"agree": 52, "disagree": 0, "too_close_to_tell": 3}, "mean_difference": 0.659, "mean_absolute_difference_as_percent_of_the_mean_size": 38.4, "mean_absolute_difference_in_changes_between_members_as_percent_of_their_mean_size": 13.4}, "rev-vdW-DF2 against r²SCAN+rVV10": {"on_each_member's_sign": {"agree": 11, "disagree": 0}, "on_each_pair's_order": {"agree": 53, "disagree": 0, "too_close_to_tell": 2}, "mean_difference": 0.179, "mean_absolute_difference_as_percent_of_the_mean_size": 10.4, "mean_absolute_difference_in_changes_between_members_as_percent_of_their_mean_size": 11.5}}}, {"quantity": "the change of the work function, in eV", "methods_and_checks": [{"for": ["bare Ag(111), at 13.9 per nm²", "bare Au(111), at 13.7 per nm²", "bare Cu(111), at 18.2 per nm²", "bare Ir(111), at 15.7 per nm²", "bare Pd(111), at 15.3 per nm²", "bare Pt(111), at 15.0 per nm²"], "about": "r²SCAN+rVV10, on the lowest structures that a search on learned potentials and DFT's relaxations found. A mean or a change counts from the starting surface. RPBE and rev-vdW-DF2 are single points on the r²SCAN+rVV10 structures and lattice, and of those only rev-vdW-DF2 has dispersion. The cell keeps the untreated lattice, so a modified layer can be strained. Energies have no zero-point, thermal or spin–orbit terms, and none is a barrier. Against measurements, r²SCAN+rVV10 overbound atoms on metals by a mean 12% of their bonds (28% for halogens), where RPBE erred by 5%, and its shifts of levels were off by 38%. Both missed our marks. A rebuilt layer's shift of levels depends on the structure that its search ended in, which all the methods share. In 76 such layers a second search moved it by a mean 22% (0.24 eV) in r²SCAN+rVV10, and by up to 2 eV, with a change of sign. It moved 78 plain overlayers' shifts by a mean 4%, and seven of those by 0.05 to 0.5 eV."}, {"for": ["bare Al(111), at 14.5 per nm²", "bare Rh(111), at 16.1 per nm²", "bare Ru(0001), at 15.9 per nm²"], "about": "r²SCAN+rVV10, on the lowest structures that a search on learned potentials and DFT's relaxations found. A mean or a change counts from the starting surface. RPBE and rev-vdW-DF2 are single points on the r²SCAN+rVV10 structures and lattice, and of those only rev-vdW-DF2 has dispersion. The cell keeps the untreated lattice, so a modified layer can be strained. Energies have no zero-point, thermal or spin–orbit terms, and none is a barrier. Against measurements, r²SCAN+rVV10 overbound atoms on metals by a mean 12% of their bonds (28% for halogens), where RPBE erred by 5%, and its shifts of levels were off by 38%. Both missed our marks."}, {"for": ["bare Co(0001), at 19.0 per nm²", "bare Ni(111), at 19.2 per nm²"], "about": "r²SCAN+rVV10, on the lowest structures that a search on learned potentials and DFT's relaxations found. A mean or a change counts from the starting surface. The cell keeps the untreated lattice, so a modified layer can be strained. Energies have no zero-point, thermal or spin–orbit terms, and none is a barrier. Against measurements, r²SCAN+rVV10 overbound atoms on metals by a mean 12% of their bonds (28% for halogens), where RPBE erred by 5%, and its shifts of levels were off by 38%. Both missed our marks. A rebuilt layer's shift of levels depends on the structure that its search ended in, which all the methods share. In 76 such layers a second search moved it by a mean 22% (0.24 eV) in r²SCAN+rVV10, and by up to 2 eV, with a change of sign. It moved 78 plain overlayers' shifts by a mean 4%, and seven of those by 0.05 to 0.5 eV."}], "members": [{"member": "bare Ag(111), at 13.9 per nm²", "r²SCAN+rVV10": 0.82, "RPBE": 0.74, "rev-vdW-DF2": 0.75}, {"member": "bare Al(111), at 14.5 per nm²", "r²SCAN+rVV10": 0.81, "RPBE": 0.7, "rev-vdW-DF2": 0.85}, {"member": "bare Au(111), at 13.7 per nm²", "r²SCAN+rVV10": 1.09, "RPBE": 0.95, "rev-vdW-DF2": 0.9}, {"member": "bare Co(0001), at 19.0 per nm²", "note": "Its own record lists a doubt.", "r²SCAN+rVV10": -0.03, "RPBE": -0.2, "rev-vdW-DF2": -0.13}, {"member": "bare Cu(111), at 18.2 per nm²", "note": "Its own record lists a doubt.", "r²SCAN+rVV10": 0.16, "RPBE": 0.15, "rev-vdW-DF2": 0.21}, {"member": "bare Ir(111), at 15.7 per nm²", "r²SCAN+rVV10": 1.09, "RPBE": 0.98, "rev-vdW-DF2": 0.94}, {"member": "bare Ni(111), at 19.2 per nm²", "note": "Its own record lists a doubt.", "r²SCAN+rVV10": 0.57, "RPBE": 0.3, "rev-vdW-DF2": 0.36}, {"member": "bare Pd(111), at 15.3 per nm²", "note": "Its own record lists a doubt.", "r²SCAN+rVV10": 1.31, "RPBE": 1.11, "rev-vdW-DF2": 1.06}, {"member": "bare Pt(111), at 15.0 per nm²", "note": "Its own record lists a doubt.", "r²SCAN+rVV10": 0.48, "RPBE": 0.37, "rev-vdW-DF2": 0.36}, {"member": "bare Rh(111), at 16.1 per nm²", "note": "Its own record lists a doubt.", "r²SCAN+rVV10": 1.46, "RPBE": 1.18, "rev-vdW-DF2": 1.17}, {"member": "bare Ru(0001), at 15.9 per nm²", "r²SCAN+rVV10": 1.43, "RPBE": 1.24, "rev-vdW-DF2": 1.24}], "agreement": {"margin": 0.03, "RPBE against r²SCAN+rVV10": {"on_each_member's_sign": {"agree": 10, "disagree": 0, "too_close_to_tell": 1}, "on_each_pair's_order": {"agree": 51, "disagree": 1, "too_close_to_tell": 3}, "mean_difference": -0.152, "mean_absolute_difference_as_percent_of_the_mean_size": 18.1, "mean_absolute_difference_in_changes_between_members_as_percent_of_their_mean_size": 15.9}, "rev-vdW-DF2 against r²SCAN+rVV10": {"on_each_member's_sign": {"agree": 10, "disagree": 0, "too_close_to_tell": 1}, "on_each_pair's_order": {"agree": 51, "disagree": 0, "too_close_to_tell": 4}, "mean_difference": -0.135, "mean_absolute_difference_as_percent_of_the_mean_size": 17.9, "mean_absolute_difference_in_changes_between_members_as_percent_of_their_mean_size": 21.6}}}]}